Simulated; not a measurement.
{"formula": "C8H4MnO4", "space_group": "P2/c", "property": "band gap and magnetic moments under pressure", "method": {"name": "r²SCAN+rVV10, from cells of slightly less and more volume with the shape and atoms relaxed, at 0 K", "program": "dft", "known_error": "In our tests of r²SCAN on nine mostly stiff crystals without moments, the gap's dE/d ln V was on average 1.0 eV from the measured one and its dE/dP 7 meV per GPa, though a soft crystal's error per GPa can be many times that, and those tests say nothing of a magnet's slopes."}, "notes": ["Its molecules, chains or layers are only weakly bound to one another, so the modulus, and any slope per GPa, is rough.", "The remaining notes are on the crystal's structure and ground state.", "Without a U, the gap in r²SCAN+rVV10 of a compound with moments on an open d shell can be several times too narrow.", "r²SCAN+rVV10 can choose the wrong magnetic order, or give one to a crystal that really has none."], "values": {"gap_slope_with_pressure_meV_per_GPa": -107, "gap_slope_with_log_volume_eV": 2.01, "least_direct_gap_slope_with_log_volume_eV": 1.94, "log_moment_slope_with_log_volume": 0.02, "hydrostatic_bulk_modulus_GPa": 18.8}, "structure": {"cell": {"a": 4.643, "b": 13.312, "c": 6.166, "beta": 114.97}, "sites": [["Mn", "2e", 0, 0.0548, 0.25], ["H", "4g", 0.2707, 0.492, 0.9076], ["H", "4g", 0.4499, 0.3292, 0.4378], ["C", "4g", 0.1541, 0.4211, 0.8384], ["C", "4g", 0.1568, 0.239, 0.8396], ["C", "4g", 0.3082, 0.3308, 0.9252], ["C", "4g", 0.3441, 0.1477, 0.9603], ["O", "4g", 0.2015, 0.0697, 0.9876], ["O", "4g", 0.3598, 0.1547, 0.4576]], "relaxed_in": "r²SCAN+rVV10", "starting_structure": "a measured one from the Crystallography Open Database"}, "ground_state": {"method": "r²SCAN+rVV10", "program": "dft", "energy_above_hull_meV_per_atom": 187, "band_gap_eV": 1.95, "magnetic_order": "antiferromagnetic"}, "notes_on_the_results": {"notes": ["With 2% less and more volume (steps of 0.02 in ln V), and the shape and atoms relaxed, in the same magnetic order, the pressure changes by +0.44 and −0.31 GPa, which is a bulk modulus of 18.8 GPa. Each 1% of volume changes a by 0.15%, b by 0.58% and c by 0.37%, and the angles too.", "The r²SCAN+rVV10 gap changes by −43 meV when squeezed and by +37 meV when stretched, so dE/d ln V is 2.01 eV and dE/dP is −107.3 meV per GPa.", "The least direct gap changes by −42 meV when squeezed and by +36 meV when stretched, so its dE/d ln V is 1.94 eV and its dE/dP is −103.3 meV per GPa.", "The integral of the spin density's size, which is 0.29 μB per atom, changes by −0.04% when squeezed and by +0.03% when stretched, so d ln m/d ln V is 0.02."]}, "run_times": {"this_property": ["r²SCAN+rVV10 relaxation in a fixed cell, 9 runs (68 atoms, 72 k-points, spin-polarised): from 72 s (3 steps) to 2.4 min (7 steps) on 16 vCPUs (AMD EPYC), summing to 15 min.", "r²SCAN+rVV10 single point with band energies, 3 runs (68 atoms, 72 k-points, bands at 29 k-points, spin-polarised): 39 to 47 s each on 16 vCPUs (AMD EPYC), summing to 2.1 min.", "Together these used 4.6 vCPU-hours."]}}